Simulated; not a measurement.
{"formula": "NH4PbCl3", "space_group": "R3", "property": "effective masses", "method": {"name": "r²SCAN without spin–orbit coupling or phonons, as the bare bands' conductivity masses, averaged over each edge's carriers at 300 K", "program": "The DFT code and BoltzTraP2 26.3.1", "known_error": "Without spin–orbit coupling, masses in compounds of Tl, Pb, Bi, Po or At can be far off, and in our tests on two lead chalcogenides were about four times the measured ones or more."}, "notes": ["A carrier's mass is the harmonic mean over directions.", "The distance to the next band is the least at one k-point, among the states within 0.1 eV of the edge.", "Spin–orbit coupling on its heavy atoms can change the masses markedly.", "Coordinates of k are in the reciprocal axes of the conventional cell.", "The remaining notes are on the crystal's structure and ground state.", "Without spin–orbit coupling, the gap in r²SCAN of a halide of Tl or Pb is typically about 10% too narrow.", "With spin–orbit coupling a gap in r²SCAN is usually too narrow, so it needn't be nearer the real one than the gap without."], "values": {"electron_mass_mₑ": 0.57, "electron_masses_by_direction_mₑ": {"in the ab plane": 0.75, "along c": 0.39}, "electron_density_of_states_mass_mₑ": 0.93, "effective_density_of_conduction_states_at_300_K_per_cm3": 2.3e+19, "conduction_bottom_at": "near k = (0.03, −0.02, 1.14)", "distance_to_the_next_conduction_band_eV": 0.53, "hole_mass_mₑ": 0.49, "hole_masses_by_direction_mₑ": {"in the ab plane": 0.59, "along c": 0.36}, "hole_density_of_states_mass_mₑ": 0.48, "effective_density_of_valence_states_at_300_K_per_cm3": 8.4e+18, "valence_top_at": "zone-boundary point k = (0, 0, 1.5)", "distance_to_the_next_valence_band_eV": 1.31}, "structure": {"cell": {"a": 7.532, "c": 10.759}, "sites": [["N", "3a", 0, 0, 0], ["H", "3a", 0, 0, 0.0951], ["H", "9b", 0.1307, 0.0019, 0.9692], ["Pb", "3a", 0, 0, 0.4353], ["Cl", "9b", 0.0125, 0.4269, 0.9192]], "relaxed_in": "r²SCAN", "starting_structure": "a calculated one from the Open Quantum Materials Database"}, "ground_state": {"method": "r²SCAN", "program": "dft", "energy_above_hull_meV_per_atom": 24, "magnetic_order": "none"}, "run_times": {"this_property": ["r²SCAN single point with band energies, 2 runs (9 atoms, 54 k-points): 9 s (bands at 1 k-point) and 18 s (bands at 70 k-points) on 4 vCPUs (Intel Xeon).", "r²SCAN single point with band energies, 4 runs (9 atoms, 54 k-points): from 4 s (bands at 257 k-points) to 7 s (bands at 320 k-points) on 16 vCPUs (AMD EPYC), summing to 25 s.", "BoltzTraP2, band interpolation and Boltzmann transport (9 atoms, 4 bands, 581 irreducible k-points): 7 s on 4 vCPUs (AMD EPYC).", "Together these used 8.9 vCPU-minutes."]}}